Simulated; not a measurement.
{"fragment": "CHCHCHC", "formula": "C4H3", "face": "Ru(0001)", "about": "Part of a network of reactions for the thermal atomic layer deposition of Ru on itself. The slab was cut from the crystal at rev-vdW-DF2's lattice (a = 2.711, c = 4.276 Å), and is 6.4 Å thick, with its lowest 50% of atoms held. In rev-vdW-DF2's tests of this slab with Cl, CO and an adatom, a finer k-mesh than the energies' moved an energy of adsorption by up to 0.01 eV (0.5%), a wider cell (where the site was the same) by 0.01 eV (0.6%), and more held layers by 0.07 eV (3.3%), where the percentages are of those energies' mean size.", "method": "Plane-wave PAW DFT. rev-vdW-DF2 made the structures and vibrations, from starts that learned potentials proposed, and r²SCAN+rVV10, optB88-vdW and RPBE are single points on those structures. optB88-vdW is close kin to rev-vdW-DF2, so their agreement shows little, and RPBE has no dispersion, so it binds large fragments too weakly. A star marks what is adsorbed. Each fragment is alone in its cell on a clean face, where a film that grows is crowded and rough. Energies are electronic, with no zero-point energy unless they say so. The slab is Ru64, with its lowest 32 atoms held, in a cell of 1.02 nm² by 22.5 Å, with a dipole correction. Its k-mesh is 2×2 shifted for structures and 3×3 shifted for energies, which are extrapolated from a Gaussian smearing of 0.2 eV. Each energy had a search for lower electronic states. rev-vdW-DF2's also tested for a magnet, and the other methods have spin only where it found one. Free molecules and solids were relaxed in rev-vdW-DF2 too, in cells and meshes of their own, and each method has one cutoff for them and the slab. Atoms count as bonded within 1.22 times the sum of their covalent radii plus 0.1 Å, and hollows of different stacking aren't told apart. Wavenumbers are with the slab held still, so by the reduced mass the stretch of a bond to one of its atoms is too low, by up to about half where that atom is much the lighter.", "search": "The learned potential PET-MAD relaxed 56 starts, which were made by docking it at random sites. It then tried 32 changes to the lowest. Another learned potential relaxed 96 more starts. DFT relaxed 3 of the proposed structures.", "known_errors": ["Against 9 binding energies of H, O and small molecules on Ru, Rh and Ir, derived from measurements, the mean absolute error was 0.33 eV (29% of the mean size) in rev-vdW-DF2, 0.49 (43%) in r²SCAN+rVV10, 0.33 (29%) in optB88-vdW and 0.29 (25%) in RPBE. In rev-vdW-DF2, all of them were too strong. RPBE's error is mostly that of NH₃ and two alkanes, which it binds too weakly or not at all. In rev-vdW-DF2, 7 differences between them of over 0.2 eV (0.61 on average) were 25% off, and 100% had the right sign. So rev-vdW-DF2 missed our pass mark (0.2 eV and 25%, with differences under 50% off and 85% right in sign). Trends between faces are barely tested. No measured case had a halogen, a precursor or a large ligand, or was on Mo or a compound.", "A random 75 early fragments were searched again, about three times as hard and from another seed. In rev-vdW-DF2 that found a state over 0.1 eV lower (3% of a mean formation energy) in 6 of them, by at most 0.8 eV. The larger ones among them had had about 50 to 65 starts on PET-MAD, where later ones have 112."], "formation_energy_eV": {"reaction": "4 CH4(g) → CHCHCHC* + 6.5 H2(g)", "rev-vdW-DF2": 3.01, "r²SCAN+rVV10": 3.36, "optB88-vdW": 3.21, "RPBE": 4.56, "range": "1.55 eV, 44% of their mean size (0.35 eV without RPBE)", "signs": "agree"}, "in_rev-vdW-DF2": {"bonded": "C to 3 Ru (×2); C to 1 Ru (×2)", "bonds_to_the_slab_Å": {"C1–Ru(s)": [1.99, 2.03, 2.08], "C2–Ru(s)": [2.27], "C4–Ru(s)": [2.36], "C6–Ru(s)": [2.06, 2.15, 2.22]}, "own_bonds_Å": {"C1–C2": 1.43, "C2–H3": 1.09, "C2–C4": 1.46, "C4–H5": 1.09, "C4–C6": 1.44, "C6–H7": 1.14}, "bader_charge_e": -0.9, "bader_charges_e": {"C1": -0.49, "C2": -0.08, "H3": 0.06, "C4": -0.07, "H5": 0.06, "C6": -0.41, "H7": 0.03}, "work_function_eV": {"clean": 5.3, "with_it": 4.8}, "d_band_centre_of_the_bonded_atoms_when_clean_eV": -1.46, "largest_move_of_a_slab_atom_Å": 0.12, "wavenumbers_cm-1": "194 221 322 357 431 469 502 507 664 729 759 829 951 1057 1121 1168 1293 1333 2526 3042 3061", "poses_and_their_eV_above_it_on_the_structures_mesh": [["C to 3 Ru (×2); C to 1 Ru (×2)", 0.0], ["C to 3 Ru (×2); C to 1 Ru (×2)", 0.36], ["C to 3 Ru; C to 1 Ru (×2); C to 2 Ru", 0.45]], "structure_Å": "C1 0.00 0.00 1.29; C2 -1.14 -0.09 2.15; H3 -1.29 -0.89 2.88; C4 -1.90 1.16 2.24; H5 -2.64 1.29 3.03; C6 -1.34 2.26 1.51; H7 -1.46 3.29 2.01; Ru(s) 1.36 -0.82 0.10; Ru(s) 0.01 1.64 0.08; Ru(s) -1.45 -0.81 0.02; Ru(s) -2.78 1.54 0.08; Ru(s) -1.39 3.93 0.04"}, "run_times": ["a search for a fragment's poses with the learned potential PET-MAD (71 atoms): 184 s on 16 vCPUs (AMD EPYC).", "relaxations with a learned potential, and not DFT (71 atoms): 15 s on one shared H100.", "rev-vdW-DF2 relaxation of a slab, 4 runs (64 to 71 atoms): 29 to 123 s each on 16 vCPUs (AMD EPYC).", "rev-vdW-DF2 single point on a slab, with a search for lower electronic states, 3 runs (64 to 71 atoms): 16 to 310 s each on 16 vCPUs (AMD EPYC).", "r²SCAN+rVV10 single point on a slab, with a search for lower electronic states, 2 runs (64 to 71 atoms): 111 to 130 s each on 16 vCPUs (AMD EPYC).", "optB88-vdW single point on a slab, with a search for lower electronic states, 2 runs (64 to 71 atoms): 32 to 44 s each on 16 vCPUs (AMD EPYC).", "RPBE single point on a slab, with a search for lower electronic states, 2 runs (64 to 71 atoms): 24 to 34 s each on 16 vCPUs (AMD EPYC).", "rev-vdW-DF2 force constants of an adsorbate by finite differences in the DFT code, 2 runs (71 atoms): 254 to 259 s each on 16 vCPUs (AMD EPYC)."]}